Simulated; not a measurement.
{"formula": "Lu2FeB6", "space_group": "Pbam", "property": "orbital make-up of the electronic states", "method": {"name": "r²SCAN, with Löwdin's projections of the states", "program": "our DFT code", "known_error": "In our tests on 61 crystals, our DFT code and VASP agreed within 0.05 eV on a centre and 1 point on a share nine times in ten, but another choice of orbitals often changes a share by 10 to 60% of itself, and typically moves a centre by 0.1 eV, or by 0.3 for an early metal's d and 0.7 for a metal's p."}, "notes": ["Our DFT code projects the states on free atoms' orbitals, made orthogonal by Löwdin's method, and our own script averages over energy, so counts and shares are approximate.", "A shell's centre is the mean energy of the middle 80% of its filled states, over all its element's atoms, and its marks are the means around their 10% and 90% points. Its count includes its share of the bonds, so a formally empty shell has one too.", "Energies are from the Fermi level, and states are counted down to −12 eV, or −17 for Lu 5d and B 2p. A shell may have gaps between its marks, so its centre is a mean and needn't be a level. Weight in a distant band can pull a mark far out, and the centre too.", "Densities of states are of both spins, and are converged to about 5%, except beside narrow peaks and in dips. Those at the Fermi level are averaged over about 0.1 eV, so beside a steep edge they take in its tail.", "The rest of the states lies in shells that aren't named, such as most elements' outer s, or in no orbital, as between the atoms. Most metals' empty p shells aren't projected on, so their neighbours' counts and shares take in part of that weight.", "The d shell of Lu is wide enough to take in part of the neighbours' states, so its weight in the filled states and at the Fermi level can be too high.", "r²SCAN puts Lu's filled 4f levels too high, so their centre is too shallow.", "These states are calculated without spin–orbit coupling, which would split Lu 4f."], "structure": {"cell": {"a": 8.943, "b": 11.285, "c": 3.447}, "sites": [["Lu", "4g", 0.0569, 0.129, 0], ["Lu", "4g", 0.1774, 0.4148, 0], ["Fe", "4g", 0.1385, 0.6796, 0], ["B", "4h", 0.0159, 0.2882, 0.5], ["B", "4h", 0.0538, 0.5674, 0.5], ["B", "4h", 0.1073, 0.9706, 0.5], ["B", "4h", 0.1318, 0.8146, 0.5], ["B", "4h", 0.2094, 0.2345, 0.5], ["B", "4h", 0.2528, 0.0813, 0.5]], "relaxed_in": "r²SCAN", "starting_structure": "a measured one from the Crystallography Open Database"}, "values": {"filled_shells": {"Lu 5d": {"electrons_per_atom": 2.2, "centre_eV": -4.48, "lower_mark_eV": -10.2, "upper_mark_eV": -1.3}, "Lu 4f": {"electrons_per_atom": 14.0, "centre_eV": -4.26, "lower_mark_eV": -4.7, "upper_mark_eV": -3.7}, "Fe 3d": {"electrons_per_atom": 6.8, "centre_eV": -2.29, "lower_mark_eV": -4.7, "upper_mark_eV": -1.1}, "B 2p": {"electrons_per_atom": 2.5, "centre_eV": -4.63, "lower_mark_eV": -9.4, "upper_mark_eV": -1.9}}, "states_at_the_fermi_level_per_eV_per_atom": 0.14, "mean_states_per_eV_per_atom_in_ranges_from_the_fermi_level": {"−1.5 to 0 eV": 0.24, "−0.3 to 0 eV": 0.1, "0 to 0.3 eV": 0.29, "0 to 1.5 eV": 0.31}, "shares_at_the_fermi_level_percent": {"Fe 3d": 38, "Lu 5d": 34, "B 2p": 24, "Lu 4f": 1, "the rest": 3}, "states_at_the_fermi_level_per_eV_per_atom_of_its_element": {"Lu 5d": 0.22, "Lu 4f": 0.005, "Fe 3d": 0.5, "B 2p": 0.052}}, "ground_state": {"method": "r²SCAN", "program": "our DFT code", "energy_above_hull_meV_per_atom": 0, "magnetic_order": "none"}, "notes_on_the_results": {"notes": ["Within 1.5 eV of the Fermi level the density of states, per eV and atom and averaged over about 0.1 eV, is highest (0.84) at the lower end of that range. Within 1.5 eV of the Fermi level it is lowest (0.066) at −0.40 eV."]}, "run_times": {"this_property": ["Our DFT code, r²SCAN single point with density of states (36 atoms, 160 k-points, 912-point k-mesh for the density of states): 92 s on 16 vCPUs (AMD EPYC)."]}}